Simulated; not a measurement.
{"formula": "Cs3Ca(AsO4)2", "space_group": "C2/m", "property": "magnetic ground state among collinear orders", "method": {"name": "r²SCAN", "program": "dft", "known_error": "On insulators without a U in our tests, it told rightly whether a magnet has a net moment or is an antiferromagnet in 124 of 135, missed measured ordered moments by 0.4 μB on average, and gave an order to 9 of 22 that really have none. Its competing phases and elements may have used any of our builds. Put on one zero, their energies agreed within 0.13 meV per atom in nine of ten, but about one magnetic run in fifty ended in another state."}, "notes": ["The moments are spins alone, and a site's is that within a sphere whose radius is about 0.4 of its atom's shortest bond.", "A label such as O2 counts that element's sites, in the structure's order.", "Where the moments lie on non-metals, the gap in r²SCAN can be far narrower than a hybrid functional's."], "caution": "Some of these results are doubtful; see the notes after them.", "values": {"magnetic_order": "ferromagnetic", "kind_of_order_is_decided_in_this_method": false, "net_moment_μB_per_formula_unit": 1.0, "magnetisation_T": 0.044, "site_moments_μB": {"O2": 0.35, "O1": 0.08}, "list_of_orders_from_another_structure_or_filling": [{"order": "parallel spins (0.2 μB on O)", "energy_meV_per_magnetic_atom": 0}, {"order": "spins opposed in 1/3 of the O–O pairs at 3.74 Å and 2/3 at 7.94 Å (0.2 μB on O)", "energy_meV_per_magnetic_atom": 6.4}, {"order": "spins opposed in 2/3 of the O–O pairs at 3.74 Å and 1/3 at 7.94 Å (0.2 μB on O)", "energy_meV_per_magnetic_atom": 6.6}, {"order": "spins opposed in 1/3 of the O–O pairs at 3.74 Å and 1/3 at 7.94 Å (0.2 μB on O)", "energy_meV_per_magnetic_atom": 8.6}, {"order": "spins opposed in all of the O–O pairs at 3.74 Å and none at 7.94 Å (0.2 μB on O)", "energy_meV_per_magnetic_atom": 23}]}, "structure": {"cell": {"a": 10.714, "b": 6.125, "c": 8.135, "beta": 97.75}, "sites": [["Cs", "2a", 0, 0, 0], ["Cs", "4i", 0.3201, 0, 0.288], ["Ca", "2c", 0, 0, 0.5], ["As", "4i", 0.3545, 0, 0.7308], ["O", "4i", 0.1958, 0, 0.6837], ["O", "4i", 0.3805, 0, 0.9444], ["O", "8j", 0.0818, 0.2727, 0.3404]], "relaxed_in": "r²SCAN", "starting_structure": "a calculated one from the Alexandria database"}, "ground_state": {"method": "r²SCAN", "program": "dft", "energy_above_hull_meV_per_atom": 56}, "notes_on_the_results": {"notes": ["By their coarse meshes of k-points, the list's energies can be several meV off.", "The runs in the list of orders had another structure, spin state or filling of the orbitals than the ground state, so their energies don't measure the coupling of its spins.", "The crystal's relaxation began in space group P-3m1 with 14 atoms in the primitive cell, and didn't keep that symmetry.", "The magnetic order is undecided, since the lowest states are too close to rank with confidence. One of them has opposed spins and no net moment, and the values are for another.", "This is the lowest state found from nine collinear starts. The list's distances and energies, per magnetic atom, are from rougher runs with fewer k-points, on the structure to which parallel spins first relaxed. With the two compared states relaxed and with the full k-points, the best other state (spins opposed in 2/3 of the pairs at 3.74 Å and 1/3 at 7.94 Å) lies 0.1 meV per magnetic atom higher. The gap depends on the order: in r²SCAN and on the same k-points, another state, with opposed spins and no net moment, has a gap that is 0.10 eV wider. The list leaves out further states, from +12.5 up. The atoms that count as magnetic here are 1/4 of the O.", "Parallel spins gain 35 meV per magnetic atom by a distortion that changes the crystal's symmetry, to which an opposed order led, and the comparison allows for that."]}}